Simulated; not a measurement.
{"formula": "LiTlO2", "space_group": "I4_1/amd", "property": "effective masses", "method": {"name": "r²SCAN without spin–orbit coupling or phonons, as the bare bands' conductivity masses, averaged over each edge's carriers at 300 K", "program": "The DFT code and BoltzTraP2 26.3.1"}, "notes": ["A carrier's mass is the harmonic mean over directions.", "The distance to the next band is the least at one k-point, among the states within 0.1 eV of the edge.", "Spin–orbit coupling on its heavy atoms can change the masses markedly.", "Values are capped at 50 mₑ. A heavier mass is only rough, and the interpolation's noise can make it far too light.", "Coordinates of k are in the reciprocal axes of the conventional cell.", "The remaining notes are on the crystal's structure and ground state.", "A real form can lie above another if it is made at high pressure or temperature. DFT can also misrank two forms, as r²SCAN puts rutile above anatase, and hcp Co above bcc."], "caution": "Some of these results are doubtful; see the notes after them.", "structure": {"origin_choice": 2, "cell": {"a": 4.566, "c": 9.166}, "sites": [["Li", "4a", 0, 0.75, 0.125], ["Tl", "4b", 0, 0.25, 0.375], ["O", "8e", 0, 0.25, 0.1301]], "relaxed_in": "r²SCAN", "starting_structure": "a calculated one from the Materials Project"}, "values": {"electron_mass_mₑ": 0.34, "electron_masses_by_direction_mₑ": {"in the ab plane": 0.36, "along c": 0.3}, "electron_density_of_states_mass_mₑ": 0.33, "effective_density_of_conduction_states_at_300_K_per_cm3": 4.8e+18, "conduction_bottom_at": "Γ", "distance_to_the_next_conduction_band_eV": 2.13, "hole_mass_mₑ": 0.85, "hole_masses_by_direction_mₑ": {"in the ab plane": 0.57, "along c": "over 50"}, "hole_density_of_states_mass_mₑ": 4.2, "effective_density_of_valence_states_at_300_K_per_cm3": 2.2e+20, "valence_top_at": "near k = (0.48, 0.48, 0.11)", "distance_to_the_next_valence_band_eV": 0.0}, "ground_state": {"method": "r²SCAN", "program": "dft", "energy_above_hull_meV_per_atom": 41, "magnetic_order": "none"}, "notes_on_the_results": {"notes": ["Holes, whose edge lies at a point near k = (0.48, 0.48, 0.11): 0.57 mₑ in the ab plane and 89 along c, with a harmonic mean of 0.85. Their density-of-states mass, with all bands and valleys, is 4.24 mₑ. At the edge's own wavevector, the next band lies 0.07 eV lower. Among the states within 0.1 eV of the edge, that vertical distance falls to zero.", "The gap of these bands, 0.63 eV, is well under HSE06's with spin–orbit coupling, 1.22, so their edges may be other states than the real ones, or have other shapes.", "The remaining notes are on the crystal's structure and ground state.", "The crystal lies 41 meV per atom above another structure of this formula, one from our own calculations in space group P4/nmm.", "At its size, the gap in r²SCAN is typically 20 to 40% too narrow, by our tests, and can be under half the real one."], "on_the_method": {"known_error": "These bands' gap is far from HSE06's, which our tests don't cover, and a light band's mass can then be off by a factor of two or more."}}, "run_times": {"this_property": ["r²SCAN single point with band energies, 5 runs (8 atoms, 245 k-points): from 5 s (bands at 1 k-point) to 13 s (bands at 265 k-points) on 4 vCPUs (AMD EPYC), summing to 45 s.", "r²SCAN single point with band energies, 2 runs (8 atoms, 245 k-points, bands at 320 k-points): 6 to 7 s each on 16 vCPUs (AMD EPYC).", "BoltzTraP2, band interpolation and Boltzmann transport (8 atoms, 5 bands, 737 irreducible k-points): 37 s on 4 vCPUs (AMD EPYC).", "Together these used 8.9 vCPU-minutes."]}}